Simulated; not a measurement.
{"formula": "Mn2SnS4", "space_group": "Cmmm", "property": "electronic permittivity and Born charges", "method": {"name": "HSE06 perturbation theory, with the ions held, on the structure from r²SCAN, in its magnetic order", "program": "dft", "known_error": "In our tests of HSE06 on 15 magnetic insulators, beside four in which it gave no value or didn't finish, the electronic permittivity was typically 6% from the measured one, and no crystal's mean error was much over 10%, except in two compounds of Eu, whose values were 20 and 51% too high."}, "notes": ["The indices and the reflectance, at normal incidence, hold well below the gap and above the vibrations, and the polarisability is by Clausius and Mossotti's relation. A single permittivity is a mean over directions, and the single index and the reflectance follow from the mean electronic permittivity. The principal indices are listed lowest first, and the birefringence is their spread.", "Tensors have x along a and y in the plane of a and b, and a Born tensor is that of the atom at its site's listed position, with a row for each direction of the field. An element's sites are numbered in the structure's order.", "The structure's stability wasn't tested in HSE06.", "The values leave out spin–orbit coupling.", "The remaining notes are on the crystal's structure and ground state.", "r²SCAN can choose the wrong magnetic order, or give one to a crystal that really has none."], "caution": "Some of these results are doubtful; see the notes after them.", "values": {"electronic_permittivity": 6.49, "refractive_index": 2.55, "principal_refractive_indices": [2.453, 2.544, 2.64], "birefringence": 0.188, "reflectance_below_the_gap": 0.19, "electronic_polarisability_Å3_per_formula_unit": 21.7, "electronic_permittivity_tensor": [[6.02, 0, 0], [0, 6.47, 0], [0, 0, 6.97]], "born_charges_e": [{"site": "Mn", "mean": 2.57, "tensor": [[2.54, -0.81, 0], [-0.83, 2.55, 0], [0, 0, 2.62]]}, {"site": "Sn", "mean": 3.8, "tensor": [[2.6, 0, 0], [0, 3.8, 0], [0, 0, 4.99]]}, {"site": "S1", "mean": -2.13, "tensor": [[-1.48, 0, 0], [0, -2.49, 0], [0, 0, -2.43]]}, {"site": "S2", "mean": -2.34, "tensor": [[-2.36, 0, 0], [0, -1.97, 0], [0, 0, -2.69]]}]}, "structure": {"cell": {"a": 7.361, "b": 10.434, "c": 3.666}, "sites": [["Mn", "4e", 0.25, 0.25, 0], ["Sn", "2c", 0.5, 0, 0.5], ["S", "4g", 0.2564, 0, 0], ["S", "4j", 0, 0.2559, 0.5]], "relaxed_in": "r²SCAN", "starting_structure": "a calculated one from the Materials Project"}, "ground_state": {"method": "r²SCAN", "program": "dft", "energy_above_hull_meV_per_atom": 19, "magnetic_order": "antiferromagnetic"}, "notes_on_the_results": {"notes": ["Where the gap without exact exchange is narrow or closed, as it is here, HSE06's electronic permittivity can be far off.", "The remaining notes are on the crystal's structure and ground state.", "Without a U, the gap in r²SCAN of a compound with moments on an open d shell can be several times too narrow."]}, "run_times": {"this_property": ["HSE06 single point (7 atoms, 54 k-points, spin-polarised): 21 s on 16 vCPUs (AMD EPYC).", "HSE06 DFPT permittivity and Born charges with their ground state, 2 runs (7 atoms, spin-polarised): 8.7 min (54 k-points) and 33 min (250 k-points) on 32 vCPUs (AMD EPYC).", "PBEsol+U single point, 2 runs (7 atoms, spin-polarised): 6 s (72 k-points) and 9 s (250 k-points) on 4 vCPUs (AMD EPYC).", "PBEsol+U single point with band energies (7 atoms, 250 k-points, bands at 251 k-points, spin-polarised): 13 s on 16 vCPUs (AMD EPYC).", "PBEsol+U single point with band energies (7 atoms, 250 k-points, bands at 31 k-points, spin-polarised): 11 s on 4 vCPUs (AMD EPYC).", "Together these used 23 vCPU-hours."]}}